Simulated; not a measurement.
{"formula": "SrAg3Ni4O12", "space_group": "Im-3", "property": "electric field gradients and quadrupole couplings", "method": {"name": "r²SCAN+U (U = 2.4 eV on Ni)", "program": "our DFT code", "known_error": "In our tests on 74 crystals, none a known magnet or with a U, 83 quadrupole couplings lay typically 10% from the measured ones, but small ones can be far off, and in four salts with nearly degenerate d orbitals Fe's Mössbauer splittings were mostly 1.6 to 3 times too large."}, "notes": ["The gradients are for atoms at rest. Vzz is the tensor's principal value of largest size. A coupling is the size of eQVzz/h, for the isotope's tabulated quadrupole moment Q (Stone, IAEA, INDC(NDS)-0833, 2021).", "The gradient at Ni is less sure than the known error says. In our repeats of gradients over 0.3 × 10²¹ V/m² that passed our other checks, our DFT code's and VASP's sizes differed by over a quarter at 17 of 48 sites of Ni and 12 of 44 of Ir, against 4% of all others.", "The gradients are those of the magnetic state, whose order, uneven filling of the orbitals or slight distortion can give a site a gradient or an asymmetry that the structure's symmetry forbids. Where it makes a site's atoms differ, the largest is given. An NQR line leaves out the hyperfine field of that order, which would split it.", "The remaining notes are on the crystal's structure and ground state.", "r²SCAN+U can choose the wrong magnetic order, or give one to a crystal that really has none."], "caution": "Some of these results are doubtful; see the notes after them.", "values": {"sites": {"Ag": {"Vzz_1e21_V_per_m2": -7.58, "asymmetry": 0.25}, "Sr": {"Vzz_1e21_V_per_m2": 0.0}, "Ni": {"Vzz_1e21_V_per_m2": -1.26, "asymmetry": 0.0, "isotope": "61Ni", "quadrupole_coupling_size_MHz": 4.95, "highest_NQR_line_MHz": 2.48}, "O": {"Vzz_1e21_V_per_m2": -15.4, "asymmetry": 0.17, "Vzz_axis": "along ⟨110⟩", "isotope": "17O", "quadrupole_coupling_size_MHz": 9.56, "highest_NQR_line_MHz": 2.85}}}, "structure": {"cell": {"a": 7.407}, "sites": [["Ag", "6b", 0, 0.5, 0.5], ["Sr", "2a", 0, 0, 0], ["Ni", "8c", 0.25, 0.25, 0.25], ["O", "24g", 0, 0.1856, 0.3025]], "relaxed_in": "r²SCAN+U (U = 2.4 eV on Ni)", "starting_structure": "a calculated one from the Open Quantum Materials Database"}, "ground_state": {"method": "r²SCAN+U", "program": "our DFT code", "energy_above_hull_meV_per_atom": 54, "magnetic_order": "ferromagnetic"}, "notes_on_the_results": {"notes": ["By Löwdin's projections, O's p orbital along the axis of Vzz holds 1.88 electrons, and the two across it 1.54 each on average. These counts move charge from anions to cations, so they compare only between sites with like neighbours, and to about 0.03 electron. In our tests such counts followed large changes of a gradient, but not always those of about 10%.", "At Ag and Ni, a coarser mesh of k-points may change the gradient by up to a quarter, or by 0.04 × 10²¹ V/m² where it is small.", "The remaining notes are on the crystal's structure and ground state.", "The electrons with a U may settle in several states, and this is the lowest that a search found in this cell.", "The crystal comes out as a metal with its U, which suits insulators: a U favours moments, and an order of charges or orbitals that would open a gap can be missed."]}, "run_times": {"this_property": ["Our DFT code, r²SCAN+U single point with electric field gradients, 2 runs (20 atoms, spin-polarised): 50 s (8×8×8 k-mesh) and 57 s (864 k-points) on 16 vCPUs (Intel Xeon).", "Our DFT code, r²SCAN+U single point (20 atoms, 8×8×8 k-mesh, spin-polarised): 41 s on 16 vCPUs (Intel Xeon).", "Together these used 39 vCPU-minutes."]}}